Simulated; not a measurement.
{"formula": "BaMnSn2Se4", "space_group": "Cmcm", "property": "infrared spectrum", "method": {"name": "r²SCAN+rVV10, from the harmonic vibrations at Γ and the Born charges, with those charges from Berry phases, and with the electronic permittivity in PBEsol+U (U = 3.9 eV on Mn)", "program": "dft", "known_error": "In our tests of r²SCAN on 200 measured infrared and Raman lines of 41 crystals, half of the frequencies were within 1.6% and nine in ten within 7%, soft ones worst, but no intensity was compared with a measurement; none of those tests was on a magnet."}, "notes": ["By symmetry, the optical modes are 7Ag + 5B1g + 2B2g + 7B3g, seen in Raman spectra alone; 8B1u + 8B2u + 5B3u, seen in infrared spectra alone; and 3Au, seen in neither.", "Only a few kinds of bond are examined in naming a mode's motion, so it may also stretch others.", "The magnetic order has less symmetry than the atoms, and the modes are averaged over its domains, so any splitting that it causes is left out.", "The lines are at their harmonic, transverse frequencies, and a negative one is imaginary. Stability away from Γ wasn't calculated. Intensities are areas, averaged over directions and for a mole of the formula as it's written. A relative one has the largest as 100, and is null where symmetry forbids the line. Brackets give the direction of the field that is absorbed. Only the main shares of the kinetic energy are given.", "The values leave out spin–orbit coupling.", "The remaining notes are on the crystal's structure and ground state.", "Without a U, the gap in r²SCAN+rVV10 of a compound with moments on an open d shell can be several times too narrow.", "r²SCAN+rVV10 can choose the wrong magnetic order, or give one to a crystal that really has none."], "caution": "Some of these results are doubtful; see the notes after them.", "structure": {"cell": {"a": 4.265, "b": 14.354, "c": 14.79}, "sites": [["Ba", "4c", 0, 0.1113, 0.25], ["Mn", "4c", 0, 0.841, 0.25], ["Sn", "8f", 0, 0.3702, 0.0488], ["Se", "4a", 0, 0, 0], ["Se", "4c", 0, 0.4362, 0.25], ["Se", "8f", 0, 0.2718, 0.6214]], "relaxed_in": "r²SCAN+rVV10", "starting_structure": "a calculated one from the Alexandria database"}, "values": {"infrared_active_lines": 21, "strongest_line_cm-1": null, "as_calculated_for_the_unstable_structure": {"strongest_line_cm-1": 21, "its_intensity_km_per_mol": 683, "total_intensity_km_per_mol": 3329, "highest_polar_longitudinal_frequency_cm-1": 241, "lines": [{"frequency_cm-1": -33, "symmetry": "B1u (∥ c)", "relative_intensity": 0, "raman_active": false, "kinetic_energy": "Se 63%, Ba 28%"}, {"frequency_cm-1": 21, "symmetry": "B3u (∥ a)", "relative_intensity": 100, "raman_active": false, "kinetic_energy": "Sn 60%, Se 29%"}, {"frequency_cm-1": 23, "symmetry": "Au", "relative_intensity": null, "raman_active": false, "kinetic_energy": "Sn 97%"}, {"frequency_cm-1": 26, "symmetry": "B2u (∥ b)", "relative_intensity": 0, "raman_active": false, "kinetic_energy": "Se 88%"}, {"frequency_cm-1": 30, "symmetry": "B1u (∥ c)", "relative_intensity": 5, "raman_active": false, "kinetic_energy": "Sn 87%"}, {"frequency_cm-1": 37, "symmetry": "B3g", "relative_intensity": null, "raman_active": true, "kinetic_energy": "Ba 68%, Se 24%"}, {"frequency_cm-1": 42, "symmetry": "B1g", "relative_intensity": null, "raman_active": true, "kinetic_energy": "Se 42%, Ba 38%, Mn 15%"}, {"frequency_cm-1": 47, "symmetry": "Ag", "relative_intensity": null, "raman_active": true, "kinetic_energy": "Ba 44%, Se 41%"}, {"frequency_cm-1": 48, "symmetry": "B2u (∥ b)", "relative_intensity": 49, "raman_active": false, "kinetic_energy": "Sn 64%, Se 21%"}, {"frequency_cm-1": 51, "symmetry": "Au", "relative_intensity": null, "raman_active": false, "kinetic_energy": "Se 99%"}, {"frequency_cm-1": 54, "symmetry": "B1u (∥ c)", "relative_intensity": 2, "raman_active": false, "kinetic_energy": "Se 83%, Mn 16%"}, {"frequency_cm-1": 60, "symmetry": "B2g", "relative_intensity": null, "raman_active": true, "kinetic_energy": "Sn 100%"}, {"frequency_cm-1": 60, "symmetry": "B1g", "relative_intensity": null, "raman_active": true, "kinetic_energy": "Sn 92%"}, {"frequency_cm-1": 61, "symmetry": "B3g", "relative_intensity": null, "raman_active": true, "kinetic_energy": "Se 63%, Sn 20%"}, {"frequency_cm-1": 70, "symmetry": "B3u (∥ a)", "relative_intensity": 12, "raman_active": false, "kinetic_energy": "Se 61%, Mn 29%"}, {"frequency_cm-1": 71, "symmetry": "B1u (∥ c)", "relative_intensity": 81, "raman_active": false, "kinetic_energy": "Se 77%, Sn 15%"}, {"frequency_cm-1": 79, "symmetry": "B1g", "relative_intensity": null, "raman_active": true, "kinetic_energy": "Se 60%, Mn 29%"}, {"frequency_cm-1": 79, "symmetry": "Ag", "relative_intensity": null, "raman_active": true, "kinetic_energy": "Sn 82%"}, {"frequency_cm-1": 81, "symmetry": "B2u (∥ b)", "relative_intensity": 15, "raman_active": false, "kinetic_energy": "Se 49%, Sn 44%"}, {"frequency_cm-1": 82, "symmetry": "B1u (∥ c)", "relative_intensity": 0, "raman_active": false, "kinetic_energy": "Ba 45%, Se 36%, Sn 17%"}, {"frequency_cm-1": 83, "symmetry": "B3g", "relative_intensity": null, "raman_active": true, "kinetic_energy": "Sn 73%, Se 18%"}, {"frequency_cm-1": 84, "symmetry": "B2g", "relative_intensity": null, "raman_active": true, "kinetic_energy": "Se 100%"}, {"frequency_cm-1": 94, "symmetry": "B3g", "relative_intensity": null, "raman_active": true, "kinetic_energy": "Se 76%, Mn 17%"}, {"frequency_cm-1": 94, "symmetry": "B3u (∥ a)", "relative_intensity": 52, "raman_active": false, "kinetic_energy": "Ba 60%, Se 29%"}, {"frequency_cm-1": 103, "symmetry": "B1g", "relative_intensity": null, "raman_active": true, "kinetic_energy": "Ba 49%, Se 48%"}, {"frequency_cm-1": 104, "symmetry": "B2u (∥ b)", "relative_intensity": 46, "raman_active": false, "kinetic_energy": "Ba 62%, Se 32%"}, {"frequency_cm-1": 108, "symmetry": "Ag", "relative_intensity": null, "raman_active": true, "kinetic_energy": "Sn 66%, Se 20%"}, {"frequency_cm-1": 109, "symmetry": "B3g", "relative_intensity": null, "raman_active": true, "kinetic_energy": "Sn 56%, Se 31%"}, {"frequency_cm-1": 114, "symmetry": "Au", "relative_intensity": null, "raman_active": false, "kinetic_energy": "Se 98%"}, {"frequency_cm-1": 116, "symmetry": "B1u (∥ c)", "relative_intensity": 29, "raman_active": false, "kinetic_energy": "Se 61%, Sn 27%"}, {"frequency_cm-1": 117, "symmetry": "B3u (∥ a)", "relative_intensity": 6, "raman_active": false, "kinetic_energy": "Se 92%"}, {"frequency_cm-1": 117, "symmetry": "Ag", "relative_intensity": null, "raman_active": true, "kinetic_energy": "Se 48%, Ba 40%"}, {"frequency_cm-1": 132, "symmetry": "B3g", "relative_intensity": null, "raman_active": true, "kinetic_energy": "Se 45%, Sn 41%"}, {"frequency_cm-1": 134, "symmetry": "Ag", "relative_intensity": null, "raman_active": true, "kinetic_energy": "Se 70%, Sn 26%"}, {"frequency_cm-1": 138, "symmetry": "B2u (∥ b)", "relative_intensity": 3, "raman_active": false, "kinetic_energy": "Se 64%, Sn 31%"}, {"frequency_cm-1": 138, "symmetry": "B2u (∥ b)", "relative_intensity": 3, "raman_active": false, "kinetic_energy": "Se 95%"}, {"frequency_cm-1": 139, "symmetry": "B1u (∥ c)", "relative_intensity": 3, "raman_active": false, "kinetic_energy": "Se 82%"}, {"frequency_cm-1": 165, "symmetry": "Ag", "relative_intensity": null, "raman_active": true, "kinetic_energy": "Se 80%"}, {"frequency_cm-1": 168, "symmetry": "B2u (∥ b)", "relative_intensity": 4, "raman_active": false, "kinetic_energy": "Se 69%, Mn 19%"}, {"frequency_cm-1": 211, "symmetry": "B1u (∥ c)", "relative_intensity": 35, "raman_active": false, "kinetic_energy": "Mn 54%, Se 44%", "motion": "stretches Mn–Se"}, {"frequency_cm-1": 214, "symmetry": "B1g", "relative_intensity": null, "raman_active": true, "kinetic_energy": "Mn 54%, Se 46%", "motion": "stretches Mn–Se"}, {"frequency_cm-1": 214, "symmetry": "B3u (∥ a)", "relative_intensity": 23, "raman_active": false, "kinetic_energy": "Mn 54%, Se 46%", "motion": "stretches Mn–Se"}, {"frequency_cm-1": 220, "symmetry": "B3g", "relative_intensity": null, "raman_active": true, "kinetic_energy": "Mn 55%, Se 44%", "motion": "stretches Mn–Se"}, {"frequency_cm-1": 228, "symmetry": "Ag", "relative_intensity": null, "raman_active": true, "kinetic_energy": "Mn 64%, Se 34%", "motion": "stretches Mn–Se"}, {"frequency_cm-1": 234, "symmetry": "B2u (∥ b)", "relative_intensity": 18, "raman_active": false, "kinetic_energy": "Mn 57%, Se 40%", "motion": "stretches Mn–Se"}]}}, "ground_state": {"method": "r²SCAN+rVV10", "program": "dft", "energy_above_hull_meV_per_atom": 85, "magnetic_order": "antiferromagnetic"}, "notes_on_the_results": {"notes": ["HSE06 gave no electronic permittivity. One of its runs stopped before its end. So PBEsol stood in for HSE06, with a U of 3.9 eV on Mn. In our tests PBEsol+U's value was 8 to 34% above HSE06's in seven magnets, and 81% in one with a narrow gap, so it doesn't compare well with another crystal's in HSE06.", "The second strongest line, at 71 cm⁻¹, is 81% as strong as the strongest, so a small error could make them change places. No line or strength counts as a value, since the structure is unstable.", "The Born charges, as means over directions and each element's atoms, are 2.88 for Ba, 1.98 for Mn, 4.46 for Sn and −3.45 for Se. A line's dipole needn't follow from the mean Born charges, since their principal values run from 1.25 to 2.62 for Mn and from −5.82 to −1.31 for Se.", "An imaginary frequency means that in r²SCAN+rVV10 the crystal would distort along that vibration. Moving the atoms along the vibration at 33i cm⁻¹ would lower the space group to Cmc2_1."]}, "run_times": {"this_property": ["r²SCAN+rVV10 finite-difference Γ-point phonons with their ground state (32 atoms, 48 k-points, spin-polarised): 31 min on 16 vCPUs (Intel Xeon).", "r²SCAN+rVV10 single point with Berry-phase polarisation, 28 runs (32 atoms, 75 k-points, spin-polarised): 34 s to 6.2 min each on 16 vCPUs, summing to 1.7 h.", "HSE06 single point (32 atoms, 12 k-points, spin-polarised): 2.8 min on 16 vCPUs (Intel Xeon).", "HSE06 DFPT permittivity and Born charges with their ground state, unfinished (32 atoms, 12 k-points, spin-polarised): 10 h on 32 vCPUs (Intel Xeon).", "PBEsol+U single point (32 atoms, 12 k-points, spin-polarised): 30 s on 4 vCPUs (AMD EPYC).", "PBEsol+U single point (32 atoms, 48 k-points, spin-polarised): 28 s on 16 vCPUs (Intel Xeon).", "PBEsol+U single point with band energies, 2 runs (32 atoms, 48 k-points, spin-polarised): 70 s (bands at 24 k-points) and 93 s (bands at 81 k-points) on 16 vCPUs (Intel Xeon).", "PBEsol+U DFPT permittivity and Born charges with their ground state (32 atoms, 48 k-points, 112-point k-mesh for the density and further k-points of its own for the field's response, spin-polarised): 20 min on 32 vCPUs (Intel Xeon).", "Together these used 367 vCPU-hours."]}}